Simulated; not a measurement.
{"film": "amorphous In–Ga–Zn oxide (In:Ga:Zn = 1:2:1)", "defect": "one added H", "method": "Plane-wave PAW DFT in VASP 6.6.1, with the potentials In_d, Ga_d_GW, Zn, O and H, at 450 eV, in a periodic amorphous cell of about 72 metal atoms, made self-consistent at the one k-point (¼, ¼, ¼). Each run begins with a rough one in PBEsol, which in a charged cell gives a BRMIX warning, as it starts from neutral atoms. Every run is a single point at a structure that r²SCAN relaxed in our DFT code, in a cell that a learned potential had quenched. A defect's structure is a minimum from a search about one site. It needn't be the lowest there, nor its charge the stable one. The cell has one defect for about 100 O, and a uniform background cancels any charge. Its O are matched to the perfect film's by the least movement, which also names any vacant site, and a distance from the defect is from the nearest of that site and its H. r²SCAN and LAK are meta-GGAs, and HSE06 is a screened hybrid. A shift is a core electron's binding energy, as XPS sees it, less its element's mean in the perfect cell. An initial-state shift has no hole, and is that of the depth of r²SCAN's 1s level, for the metals too. A shift with the hole comes from the cost in total energy of taking an electron from one atom's O 1s, In 3d, Ga 2p or Zn 2p shell and out of the cell, while the valence electrons relax, without spin, and the atoms and the other core electrons are held. That cost less the 1s level's depth is set against its mean over eight O, or two atoms of that metal, drawn at random from the perfect cell, and the difference is added to the initial-state shift. A defect's cell is aligned with the perfect one on the levels of the half of the atoms that lie furthest from the defect. The atoms described are any hydroxyl's O, the nearest metal to any H on metal and, where electrons are trapped, the nearby metal or pair of metals whose spheres gain most s electrons in r²SCAN. Beside an H, those must also match the metals that hold the electrons in our DFT code. If that leaves no O or no metal, the most changed one is added, which is that within 4 Å whose 1s level the defect moves most, up or down. In, Ga and Zn count as bonded to O within 2.65, 2.35 and 2.5 Å, and to H within 2.45, 2.2 and 2.25, and H to O within 1.3.", "film's_making": "The film is modelled by 8 cubic, periodic and stoichiometric cells of 171 atoms, with no surface and no hydrogen of their own. A learned potential cooled each from a melt, at 10 K/ps from 1,900 to 700 K, at no pressure. r²SCAN relaxed the cells to zero pressure, though a cube keeps a shear stress of about 1 GPa, and aged them: it put a vacancy (neutral, and +2) or a proton at each O, or a hydride beside each metal atom, relaxed, undid that and relaxed again, and kept any form that was over 0.04 eV lower with no O–O or metal–metal bond. A wider search can still find lower ones. A sputtered or ALD film isn't made so, and its structure may differ.", "known_errors": "An initial-state shift can have the wrong sign beside a defect: in our first 450 or so defects, r²SCAN's hole added 0.4 to 1.0 eV at a hydroxyl, and took 0.3 to 1.0 eV from a metal with trapped electrons, 0.2 ± 0.1 from a hydride's metal and 0.1 ± 0.2 from an O beside a vacancy. Beside a charged defect that was alone, with no free carriers, the shifts would be roughly 0.2 eV higher for each positive charge and lower for each negative one, which can be 100% of them, and that isn't added. The few drawn atoms leave the zero of the shifts with a hole unsure by about 0.04 eV, or 8% of a shift of 0.5 eV. In five defects' cells, a cutoff of 600 eV or four k-points moved r²SCAN's shifts by at most 0.01 eV, or 2% of their mean size. Between gases, such shifts were within about 5% of those of PySCF with all electrons, though each metal had only two or three gases. No larger cell was tried, and no second code has repeated a film.", "lab_check": "Against hydroxyls' measured O 1s shifts in eight crystalline hydroxides and oxyhydroxides, r²SCAN's were 14% (0.16 eV) off on average, mostly too small, which passes our bar of 25%. LAK's and HSE06's were 12% off. In amorphous InGaZnO₄, ZnGa₂O₄ and ZnAl₂O₄, seven separations of O 1s from a metal's line, less the same in that metal's own oxide, were 92% (0.23 eV) off in r²SCAN, which misses that bar, though the sources themselves scatter by 0.1 to 0.3 eV. The shifts of metal–metal bonds in GaSe and InSe had the right sign and were 33% too small, but are too few for a test. No shift at a vacancy or a hydride was checked.", "series": "XPS shifts: added H atoms in amorphous In–Ga–Zn oxide (In:Ga:Zn = 1:2:1)", "cell": {"name": "cell 1, site 118", "atoms_with_no_defect": "In18 Ga36 Zn18 O99", "side_Å": 12.86, "film's_density_g/cm³": 5.66}, "charge": "−1", "hydrogen_is": "a hydroxyl", "atoms_within_4_Å_of_the_defect_or_described_below,_by_their_numbers_in_this_cell,_xyz_in_Å": "H 171: 0.00 0.00 0.00; O 96: -0.25 -0.93 0.04; O 156: 0.23 1.93 -1.51; O 140: 1.76 -0.68 -1.62; Ga 32: -2.05 -1.43 0.31; Ga 38: 1.28 -2.15 -0.53; Ga 47: 0.73 0.58 -2.79; Ga 18: -1.42 2.45 -0.85; O 137: -1.46 2.43 0.96; O 146: -0.27 -0.11 2.98; Zn 67: -0.05 -1.97 2.50; O 141: 1.59 2.03 1.95; O 119: 1.47 -2.59 1.34; O 118: -3.13 -0.14 1.03; Zn 70: -2.01 0.66 2.59; O 106: -0.75 -0.37 -3.28; O 162: -2.76 1.28 -1.53; O 88: -2.54 -2.05 -1.34; Ga 27: 1.34 0.75 3.21; O 86: -1.73 -2.64 1.65; Zn 55: 0.23 3.33 1.60; O 74: 0.37 -3.62 -1.23; In 7: -2.82 -0.50 -2.79", "about_this_form": ["Its H is bonded as at charge +1, and metals nearby trap the two further electrons. Except in Ga-rich films with no In, such forms nearly always lie over their site's form at +1 in HSE06, even with the Fermi level at the conduction edge."], "atoms": [{"line": "O 1s of atom 96", "is": "a hydroxyl's O", "neighbours_(and_how_many_O_each_metal_has)": "Ga at 1.88 Å (4 O), Ga at 2.04 Å (5 O); H at 0.966 Å", "from_the_defect_Å": 0.97, "in_the_perfect_film": "Ga at 1.85 Å (4 O), Ga at 1.88 Å (4 O), Ga at 2.03 Å (5 O)", "moved_from_there_Å": 0.29, "initial-state_shift_in_r²SCAN_eV": 0.93, "of_which_the_change_from_the_perfect_film_eV": 0.8, "shift_with_the_hole_eV": {"r²SCAN": 1.77, "LAK": 1.88, "HSE06": 1.78}}, {"line": "Ga 2p of atom 47", "is": "a metal with a share of the trapped electrons", "neighbours": "O at 1.83, 1.92 and 2.01 Å; nearest metal Ga at 2.55 Å", "from_the_defect_Å": 2.94, "in_the_perfect_film": "O at 1.80, 1.85, 1.87 and 1.88 Å; nearest metal Ga at 2.86 Å", "moved_from_there_Å": 1.26, "s_electrons_gained_in_r²SCAN": 0.12, "initial-state_shift_in_r²SCAN_eV": 0.0, "of_which_the_change_from_the_perfect_film_eV": -0.16, "shift_with_the_hole_eV": {"r²SCAN": -0.46, "LAK": -0.48, "HSE06": -0.5}}], "other_atoms_within_4_Å": {"columns": "the atom (and its neighbours), its distance from the defect in Å, its initial-state shift in r²SCAN, and the change in that from the perfect film, in eV", "rows": ["O 156 (InGa2) 2.46 0.28 -0.28", "O 140 (Ga3) 2.49 0.40 -0.26", "Ga 32 (4 O) 2.52 0.13 0.22", "Ga 38 (5 O) 2.56 0.18 0.04", "Ga 18 (4 O) 2.96 -0.17 -0.06", "O 137 (Ga2Zn2) 2.99 -0.01 -0.02", "O 146 (GaZn2) 2.99 -0.10 0.02", "Zn 67 (4 O) 3.18 0.04 -0.01", "O 141 (InGaZn) 3.23 -0.27 0.05", "O 119 (InGaZn2) 3.26 0.56 -0.08", "O 118 (InGa2Zn) 3.30 0.07 0.08", "Zn 70 (5 O) 3.34 -0.06 0.06", "O 106 (In2Ga) 3.38 -0.46 -0.08", "O 162 (In3Ga) 3.40 0.28 0.10", "O 88 (InGa2Zn) 3.53 0.20 0.05", "Ga 27 (4 O) 3.56 -0.19 -0.06", "O 86 (Ga2Zn) 3.56 0.14 0.04", "Zn 55 (4 O) 3.71 -0.33 0.00", "O 74 (InGaZn) 3.84 -0.23 -0.01", "In 7 (6 O) 4.00 -0.52 0.10"]}, "initial-state_shifts_in_r²SCAN_of_the_cell's_98_O_other_than_a_hydroxyl's": {"mean_change_from_the_perfect_film_of_the_12_within_4_Å_eV": -0.03, "greatest_eV": {"here": 0.7, "at_the_same_sites_in_the_perfect_film": 0.74}, "number_over_+0.8_eV": {"here": 0, "at_the_same_sites_in_the_perfect_film": 0}}, "rough_addition_to_the_shifts_beside_the_defect_if_it_were_alone,_with_no_background_or_free_carriers,_as_a_point_charge_in_the_film's_calculated_static_permittivity_eV": -0.21, "mean_seconds_for_one_hole_on_16_vCPUs,_with_the_last_two_starting_from_r²SCAN's_orbitals": {"the start in PBEsol": 323, "r²SCAN": 584, "LAK": 564, "HSE06": 2982}, "run_times": ["r²SCAN ground state, with core levels and field gradients, in VASP, 2 runs (171 to 172 atoms): 694 to 773 s each on 16 vCPUs (AMD EPYC, Intel Xeon).", "single points with a core hole in r²SCAN, then LAK, then HSE06, in VASP, 2 runs (172 atoms): 2,620 to 6,290 s each on 16 vCPUs (AMD EPYC, Intel Xeon).", "LAK ground state, with core levels and field gradients, in VASP (172 atoms): 1,259 s on 16 vCPUs (AMD EPYC).", "HSE06 ground state, with core levels and field gradients, in VASP (172 atoms): 2,961 s on 16 vCPUs (Intel Xeon)."]}